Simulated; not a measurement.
{"formula": "CuSbS2", "space_group": "C2/c", "property": "spin–orbit splittings at the band edges", "method": {"name": "r²SCAN with spin–orbit coupling", "program": "dft", "known_error": "In our tests on 11 semiconductors with no atom heavier than tellurium, r²SCAN's split-off energies were typically 5% under the measured ones (in Carrier and Wei, arXiv:cond-mat/0403409), while its gaps are usually too narrow, and its spin splittings have had only one test against measurement (Sakano et al., arXiv:1205.3005)."}, "notes": ["The bands, and so the gap, were made self-consistent with spin–orbit coupling, with no atom moved.", "The crystal has an inversion, which with time reversal keeps every level twofold, so no band's spins are split.", "Coordinates of k are in the reciprocal axes of the conventional cell.", "The remaining notes are on the crystal's structure and ground state.", "r²SCAN puts Cu's and Ag's filled d levels too high, so such a compound's gap is typically 0.6 to 1.1 eV too narrow, and can close."], "values": {"r²SCAN_gap_without_the_coupling_eV": 1.26, "r²SCAN_gap_with_the_coupling_eV": 1.24, "valence_top_at": "zone-boundary point k = (0.5, 0.5, 0)", "conduction_bottom_at": "near k = (0.46, 0, 0.18)", "valence_spin_splitting_meV": 0, "valence_spin_splitting_coefficient_α_eV_Å": 0, "conduction_spin_splitting_meV": 0, "conduction_spin_splitting_coefficient_α_eV_Å": 0}, "measured": ["Measured on CuSbS2 (Pnma): band gap 1.5 eV.", "Measured on CuSbS2 (Pnma): band gap 1.5 eV (direct, p-type).", "Measured on CuSbS2 (Pnma): optical gap 1.5 eV (surface oxidised to antimony oxide, optical measurements)."], "structure": {"cell": {"a": 11.774, "b": 4.743, "c": 12.618, "beta": 101.89}, "sites": [["Cu", "4a", 0, 0, 0], ["Cu", "4e", 0, 0.483, 0.25], ["Sb", "8f", 0.2494, 0.4375, 0.12], ["S", "8f", 0.0966, 0.2658, 0.408], ["S", "8f", 0.1317, 0.2125, 0.6965]], "relaxed_in": "r²SCAN", "starting_structure": "a calculated one from the Alexandria database"}, "ground_state": {"method": "r²SCAN", "program": "dft", "energy_above_hull_meV_per_atom": 37, "magnetic_order": "none"}, "notes_on_the_results": {"notes": ["Without the coupling, neither edge is a threefold level that lies clear of the other bands, so no split-off energy is given.", "The remaining notes are on the crystal's structure and ground state.", "Another structure of this formula, a measured one (COD 9009503) in space group Pnma, lies 29 meV per atom below the crystal."]}, "run_times": {"this_property": ["r²SCAN+SOC single point with band energies (16 atoms, 30 k-points, with a search for the band edges over many further k-points): 59 s on 16 vCPUs (Intel Xeon)."]}}